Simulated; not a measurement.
{"material": "amorphous SiO₂/largely crystalline HfO₂ with an oxide layer of 75% Mg and 25% B", "family": "dipole layers between amorphous silica and largely crystalline hafnia", "design": {"dopant": "Mg", "codopant": "B", "share": 25}, "added_cations_1e14_per_cm2": {"B": 1.81, "Mg": 5.44}, "method": "Learned potentials made this structure. NEP89 quenched the two films, and PET-MAD relaxed them, and then, with every mass set to 25 u, melted the middle of the stack at 5000 K, held it at 3200 K for 4.5 ps, cooled it to 1400 K in 9 ps and then to 100 K, and relaxed it. r²SCAN at 500 eV (PAW, Γ point, dipole correction) then relaxed it for up to 12 steps, towards 0.12 eV/Å. Atoms tagged 0 stayed where the potentials put them, and those tagged 2 moved as one body. The undoped stacks' and crystalline oxides' values were calculated beforehand in the DFT code, with the same PAW files. A threshold shift is the vacuum step of a blank, which is the same stack with a layer of HfO₂, less this stack's.", "check_against_measurements": "This method missed its check: for six elements, differences between mean shifts were 0.32 V off, where 0.25 was allowed and predicting no change gives 0.44. That supports a large change's direction, and not its size. The other quantities are unchecked.", "limits": "There is no silicon channel, gate metal or fixed charge, and the layer was put at the interface by hand. The potentials have no explicit long-range electrostatics. PET-MAD's energies favour large dipoles more than r²SCAN's do, so it probably exaggerates differences between layers. The slab's free faces can set its gap. The melt's height is fixed by an assumed volume for each oxide, which the added thickness mostly repeats.", "note": "This is one small glass. Its step scatters from glass to glass by 0.6 to 1.2 V, depending on the layer, so only the mean of many is a prediction. A state's shares are as the DFT code divides it among the atoms, and another division would give other shares.", "zero_of_the_shifts": "The blank only adds HfO₂ to HfO₂, which should shift nothing, yet its vacuum step lies 0.26 ± 0.05 V from that of the stack with no layer, for an unknown cause. So the zero of these shifts is unsure by about that much, and those from the blank were mostly more negative than the measured ones. This layer's mean shift is negative from the blank and positive from the stack with no layer, so the calculation doesn't show which way it moves a threshold.", "threshold_shift_of_all_cells_V": {"mean": -0.248, "standard_error": 0.075, "cells": 127, "mean_from_the_stack_with_no_layer": 0.017}, "r2SCAN": {"vacuum_step_hafnia_less_silica_eV": -0.405, "slab_gap_eV": 4.364, "highest_filled_state_shares": {"Si": 0.03, "O": 0.93, "Hf": 0.02, "Mg": 0.02, "B": 0.0}, "lowest_empty_state_shares": {"Si": 0.0, "O": 0.38, "Hf": 0.61, "Mg": 0.0, "B": 0.0}, "threshold_shift_V": 0.009, "largest_force_left_eV_per_angstrom": 0.097, "dopants": {"B": {"effective_coordination_number": 3.46, "oxygen_bond_angstrom": 1.412, "share_of_its_oxygens_on_Si": 0.29, "share_of_its_oxygens_on_Hf": 0.57}, "Mg": {"effective_coordination_number": 4.19, "oxygen_bond_angstrom": 1.99, "share_of_its_oxygens_on_Si": 0.62, "share_of_its_oxygens_on_Hf": 0.57}}, "Si_O_Si_bridges": 39, "oxygens_on_one_Si": 18, "O_O_bonds": 0}, "structure_from_the_learned_potentials": {"cell_angstrom": [10.5, 10.5, 29.0], "elements": "Si O O Si Si Si Si O O Si Si O Si O O O O O O Si O O Si O O O O Si O Si O Si O O O O O O Si O O O Si O Si O Si Si O Si O Si Si O O Si O O O O O O O Si O Si O O O O O O O O O O Hf O O O O O O Hf Hf O Hf Hf Hf Hf O Hf O O Hf Hf Hf O O O O O O Hf Hf O O O O O O O Hf O O Hf O O O O O Hf O Hf O O O O O O O Hf O Hf O Hf Hf O O O Hf O Hf Hf O Mg O O B Mg Mg O Mg Mg O Mg O O B O O", "tags": "11100111110010101000110110011010100010101011100001110010100110110111010111121121121111111211121121112122112111212211122121112212122112112111221111111111111111111", "positions_angstrom": [[0.34, 0.395, 11.076], [4.095, 5.094, 18.984], [8.987, 3.921, 16.604], [3.596, 3.694, 6.601], [5.059, 10.08, 8.421], [7.721, 4.794, 12.173], [5.619, 6.386, 10.773], [10.1, 10.472, 9.7], [8.887, 8.883, 11.346], [2.206, 4.457, 15.148], [6.963, 6.134, 8.188], [6.933, 4.547, 8.479], [0.929, 8.188, 12.572], [4.485, 0.013, 5.211], [7.038, 8.39, 13.066], [4.47, 0.942, 7.725], [1.527, 1.399, 10.605], [0.477, 1.61, 7.868], [4.698, 9.013, 7.273], [1.615, 8.083, 7.06], [2.923, 5.646, 14.344], [10.075, 5.974, 9.328], [4.222, 6.594, 6.554], [1.105, 3.929, 11.655], [8.062, 3.877, 10.822], [10.227, 4.294, 7.21], [6.672, 10.283, 8.588], [4.892, 9.343, 11.243], [3.085, 0.437, 14.691], [5.058, 1.201, 6.208], [8.712, 6.074, 12.384], [3.952, 9.093, 5.809], [0.924, 9.722, 12.022], [4.401, 7.62, 5.273], [2.312, 8.982, 5.851], [0.42, 6.954, 6.988], [9.745, 5.36, 18.893], [8.428, 6.353, 7.486], [4.501, 3.766, 9.684], [5.656, 6.439, 7.296], [4.546, 7.802, 14.715], [4.059, 3.789, 8.149], [3.081, 7.288, 14.503], [3.413, 3.104, 10.637], [7.304, 3.31, 9.46], [4.502, 2.638, 5.757], [7.608, 0.792, 7.689], [0.862, 3.185, 7.685], [8.03, 2.126, 8.56], [7.625, 9.499, 12.037], [2.397, 7.913, 13.193], [1.805, 2.983, 10.6], [9.959, 5.845, 7.726], [2.048, 3.235, 6.585], [0.671, 7.177, 11.368], [10.395, 0.1, 8.122], [6.839, 6.83, 9.693], [1.39, 3.783, 9.112], [3.802, 5.15, 5.953], [4.274, 9.754, 9.79], [4.865, 7.704, 11.279], [8.996, 0.065, 7.26], [9.874, 1.341, 11.958], [4.531, 0.395, 13.862], [0.916, 9.347, 7.861], [2.554, 1.68, 15.563], [5.824, 2.857, 9.946], [1.182, 1.516, 16.427], [6.688, 1.162, 6.372], [4.6, 5.374, 10.03], [2.917, 7.122, 7.469], [6.245, 5.475, 11.96], [6.58, 3.828, 17.974], [3.775, 1.986, 16.693], [6.812, 6.787, 15.234], [6.812, 0.131, 23.789], [7.272, 5.294, 16.557], [5.431, 4.537, 15.837], [8.742, 5.907, 22.149], [8.65, 0.398, 16.931], [5.686, 10.056, 17.58], [10.006, 3.867, 21.408], [2.204, 7.679, 15.814], [7.927, 2.334, 17.5], [0.41, 4.338, 17.575], [0.934, 6.405, 17.487], [4.019, 0.467, 18.126], [5.234, 6.861, 19.243], [0.269, 2.238, 20.384], [5.34, 5.707, 22.659], [9.146, 7.469, 20.041], [5.681, 2.095, 20.794], [3.341, 7.556, 19.99], [3.652, 9.299, 22.617], [7.231, 10.018, 19.029], [10.363, 5.773, 20.853], [7.678, 7.485, 21.443], [1.382, 0.713, 19.555], [9.3, 1.68, 14.261], [6.778, 6.44, 18.004], [6.724, 4.709, 23.633], [10.385, 7.848, 13.84], [0.444, 7.408, 21.913], [5.572, 9.75, 22.599], [2.42, 7.876, 17.902], [6.48, 8.373, 19.957], [7.486, 2.574, 21.7], [6.198, 6.022, 20.876], [9.108, 6.545, 16.128], [4.444, 7.73, 17.51], [2.064, 2.37, 21.534], [0.729, 8.455, 19.01], [2.816, 0.442, 21.362], [6.138, 7.778, 22.769], [8.098, 9.193, 15.3], [9.601, 7.384, 18.047], [4.034, 10.358, 19.948], [6.457, 0.163, 20.982], [4.698, 3.994, 21.636], [6.855, 1.528, 19.047], [3.586, 6.439, 23.161], [3.008, 4.006, 20.501], [1.427, 3.662, 19.194], [8.361, 7.426, 14.102], [8.621, 9.165, 22.06], [9.965, 0.699, 21.504], [7.927, 8.653, 17.549], [8.977, 2.294, 23.738], [10.13, 9.051, 16.741], [1.913, 5.533, 21.127], [4.532, 1.185, 22.186], [0.327, 0.249, 17.837], [7.734, 4.02, 13.607], [8.254, 0.823, 22.62], [0.578, 4.715, 15.25], [10.282, 9.214, 20.824], [8.378, 3.95, 22.834], [9.245, 10.14, 19.27], [2.442, 9.877, 17.537], [4.251, 2.45, 19.267], [2.536, 7.566, 21.917], [1.531, 9.497, 21.665], [5.849, 8.474, 15.993], [4.554, 3.797, 17.485], [2.482, 2.977, 14.574], [9.279, 7.161, 10.702], [6.389, 9.926, 11.12], [5.626, 10.163, 14.87], [9.118, 1.143, 13.057], [0.949, 5.476, 10.572], [7.495, 0.59, 14.894], [7.981, 0.328, 12.954], [9.464, 3.547, 14.624], [6.018, 3.223, 14.423], [5.114, 1.829, 13.546], [0.467, 6.845, 15.489], [2.563, 4.391, 16.753], [6.961, 2.205, 15.82], [8.713, 9.453, 16.57], [9.906, 2.244, 18.472], [4.2, 9.993, 12.53]]}, "structure_after_r2SCAN": {"cell_angstrom": [10.5, 10.5, 29.0], "elements": "Si O O Si Si Si Si O O Si Si O Si O O O O O O Si O O Si O O O O Si O Si O Si O O O O O O Si O O O Si O Si O Si Si O Si O Si Si O O Si O O O O O O O Si O Si O O O O O O O O O O Hf O O O O O O Hf Hf O Hf Hf Hf Hf O Hf O O Hf Hf Hf O O O O O O Hf Hf O O O O O O O Hf O O Hf O O O O O Hf O Hf O O O O O O O Hf O Hf O Hf Hf O O O Hf O Hf Hf O Mg O O B Mg Mg O Mg Mg O Mg O O B O O", "tags": "11100111110010101000110110011010100010101011100001110010100110110111010111121121121111111211121121112122112111212211122121112212122112112111221111111111111111111", "positions_angstrom": [[0.368, 0.372, 11.069], [4.205, 4.941, 18.886], [9.1, 3.788, 16.52], [3.596, 3.694, 6.601], [5.059, 10.08, 8.421], [7.779, 4.754, 12.134], [5.646, 6.351, 10.772], [10.117, 10.465, 9.696], [8.92, 8.854, 11.302], [2.298, 4.351, 15.037], [6.963, 6.134, 8.188], [6.933, 4.547, 8.479], [0.99, 8.15, 12.518], [4.485, 0.013, 5.211], [7.091, 8.295, 13.015], [4.47, 0.942, 7.725], [1.549, 1.381, 10.598], [0.477, 1.61, 7.868], [4.698, 9.013, 7.273], [1.615, 8.083, 7.06], [3.014, 5.531, 14.215], [10.083, 5.936, 9.32], [4.222, 6.594, 6.554], [1.104, 3.912, 11.65], [8.096, 3.835, 10.793], [10.227, 4.294, 7.21], [6.672, 10.283, 8.588], [4.904, 9.289, 11.214], [3.134, 0.32, 14.638], [5.058, 1.201, 6.208], [8.788, 6.018, 12.308], [3.952, 9.093, 5.809], [0.953, 9.705, 12.023], [4.401, 7.62, 5.273], [2.312, 8.982, 5.851], [0.42, 6.954, 6.988], [9.856, 5.205, 18.791], [8.428, 6.353, 7.486], [4.505, 3.752, 9.681], [5.656, 6.439, 7.296], [4.632, 7.684, 14.586], [4.059, 3.789, 8.149], [3.164, 7.176, 14.39], [3.415, 3.097, 10.634], [7.303, 3.303, 9.447], [4.502, 2.638, 5.757], [7.608, 0.792, 7.689], [0.862, 3.185, 7.685], [8.03, 2.126, 8.56], [7.647, 9.432, 12.001], [2.46, 7.833, 13.109], [1.81, 2.967, 10.601], [9.959, 5.845, 7.726], [2.048, 3.235, 6.585], [0.726, 7.183, 11.28], [10.395, 0.1, 8.122], [6.849, 6.818, 9.692], [1.39, 3.783, 9.112], [3.802, 5.15, 5.953], [4.272, 9.725, 9.777], [4.871, 7.657, 11.265], [8.996, 0.065, 7.26], [9.882, 1.318, 11.926], [4.578, 0.311, 13.814], [0.916, 9.347, 7.861], [2.612, 1.575, 15.49], [5.83, 2.846, 9.94], [1.246, 1.413, 16.357], [6.688, 1.162, 6.372], [4.618, 5.348, 10.04], [2.917, 7.122, 7.469], [6.304, 5.44, 11.943], [6.676, 3.69, 17.881], [3.839, 1.866, 16.608], [6.891, 6.67, 15.162], [6.922, -0.038, 23.681], [7.369, 5.151, 16.453], [5.51, 4.431, 15.753], [8.852, 5.739, 22.041], [8.696, 0.256, 16.851], [5.764, 9.911, 17.485], [10.116, 3.698, 21.3], [2.304, 7.544, 15.718], [8.024, 2.208, 17.419], [0.522, 4.195, 17.474], [1.02, 6.271, 17.387], [4.104, 0.331, 18.025], [5.356, 6.706, 19.131], [0.381, 2.077, 20.289], [5.45, 5.539, 22.551], [9.261, 7.299, 19.943], [5.787, 1.939, 20.695], [3.453, 7.398, 19.88], [3.763, 9.13, 22.509], [7.323, 9.873, 18.923], [10.475, 5.603, 20.751], [7.789, 7.317, 21.335], [1.491, 0.551, 19.45], [9.345, 1.584, 14.238], [6.924, 6.272, 17.931], [6.835, 4.54, 23.525], [10.456, 7.771, 13.774], [0.555, 7.24, 21.805], [5.682, 9.581, 22.491], [2.523, 7.725, 17.801], [6.591, 8.214, 19.847], [7.596, 2.405, 21.592], [6.291, 5.861, 20.765], [9.195, 6.413, 16.014], [4.552, 7.571, 17.395], [2.174, 2.202, 21.426], [0.823, 8.325, 18.886], [2.927, 0.274, 21.254], [6.248, 7.61, 22.661], [8.169, 9.08, 15.21], [9.681, 7.244, 17.949], [4.147, 10.2, 19.836], [6.568, -0.006, 20.874], [4.808, 3.826, 21.528], [6.949, 1.383, 18.953], [3.696, 6.27, 23.053], [3.118, 3.84, 20.393], [1.541, 3.5, 19.08], [8.432, 7.331, 14.034], [8.731, 8.996, 21.952], [10.075, 0.53, 21.396], [8.011, 8.504, 17.446], [9.087, 2.126, 23.63], [10.203, 8.921, 16.636], [2.023, 5.365, 21.019], [4.643, 1.016, 22.078], [0.419, 0.089, 17.75], [7.817, 3.976, 13.567], [8.365, 0.655, 22.512], [0.674, 4.614, 15.147], [10.393, 9.048, 20.727], [8.489, 3.782, 22.726], [9.342, 9.969, 19.17], [2.546, 9.725, 17.434], [4.349, 2.294, 19.168], [2.646, 7.398, 21.809], [1.641, 9.329, 21.557], [5.911, 8.348, 15.885], [4.653, 3.659, 17.386], [2.544, 2.857, 14.481], [9.328, 7.147, 10.662], [6.402, 9.862, 11.102], [5.681, 10.071, 14.803], [9.142, 1.073, 13.027], [0.984, 5.451, 10.542], [7.55, 0.481, 14.86], [8.007, 0.259, 12.915], [9.57, 3.457, 14.538], [6.091, 3.127, 14.336], [5.154, 1.745, 13.49], [0.55, 6.74, 15.399], [2.668, 4.285, 16.64], [7.029, 2.116, 15.75], [8.786, 9.318, 16.48], [9.992, 2.076, 18.399], [4.205, 9.929, 12.492]]}, "run_times": ["melt and quench of 2 cells with the learned potential PET-MAD, 64 runs (161 atoms): 2,740 to 5,607 s each on 4 vCPUs (AMD EPYC, Intel Xeon).", "r²SCAN relaxation, 128 runs (161 atoms): 110 to 922 s each on 16 vCPUs (AMD EPYC, Intel Xeon).", "HSE06 single point, 4 runs (161 atoms): 529 to 701 s each on 16 vCPUs (AMD EPYC, Intel Xeon)."]}